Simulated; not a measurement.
{"formula": "TlAlP2S7", "space_group": "C2", "property": "refractive index and optical absorption", "method": {"name": "r²SCAN by independent particles, moved to HSE06's gap, without excitons, local fields, phonons or spin–orbit coupling", "program": "dft", "known_error": "In our tests on 54 crystals with direct gaps over 1.2 eV, it missed the refractive index measured below the gap by 3% on average, while Abbe numbers were about a quarter too high, and absorption near the edge was often only half the measured."}, "notes": ["Local fields, which are strong in a molecule or a molecular ion, would lower the index most along its bonds, and can halve the birefringence. If p, d or f levels of Tl form a band edge, spin–orbit coupling mixes them, which can brighten a weak or forbidden transition, though not one that parity forbids, and can shrink the spread between polarisations.", "The onsets share the error of HSE06's gap. In our tests on 150 semiconductors to which it gave 1 to 4 eV, HSE06 missed the measured gap by 0.3 eV on average, and was up to about 1 eV too narrow in ionic ones.", "The remaining notes are on the crystal's structure and ground state.", "The gap in r²SCAN is typically 20 to 30% too narrow, by our tests."], "caution": "Some of these results are doubtful; see the notes after them.", "structure": {"cell": {"a": 8.556, "b": 9.655, "c": 6.385, "beta": 96.86}, "sites": [["Tl", "2a", 0, 0, 0], ["Al", "2b", 0, 0.6035, 0.5], ["P", "4c", 0.2025, 0.2567, 0.5768], ["S", "2b", 0, 0.1274, 0.5], ["S", "4c", 0.1454, 0.4305, 0.726], ["S", "4c", 0.1634, 0.6304, 0.2214], ["S", "4c", 0.1808, 0.7746, 0.6785]], "relaxed_in": "r²SCAN", "starting_structure": "a guess, made by putting other elements into another crystal's structure, and relaxing or resizing it with learned potentials"}, "values": {"refractive_index_at_long_wavelengths": 2.32, "electronic_permittivity": 5.38, "refractive_index_at_589_nm": 2.43, "refractive_index_at_589_nm_by_polarisation": {"nearly perpendicular to the ab plane": 2.35, "along b": 2.42, "at 5° from a": 2.51}, "birefringence_at_long_wavelengths": 0.126, "birefringence_at_589_nm": 0.158, "abbe_number": 16, "onset_of_direct_absorption_at_1_per_μm_eV": 3.49, "onset_above_band_gap_eV": 0.3, "onset_of_direct_absorption_at_10_per_μm_eV": 3.93, "direct_absorption_at_589_nm_per_μm": 0, "efficiency_of_an_ideal_solar_cell_0.5_μm_thick_by_direct_absorption_percent": 1.2}, "ground_state": {"method": "r²SCAN", "program": "dft", "energy_above_hull_meV_per_atom": 1, "magnetic_order": "none"}, "notes_on_the_results": {"notes": ["Every transition is moved up by 0.68 eV, which makes the least direct gap 3.40 eV, as in HSE06. The band gap in HSE06 is 3.19 eV, and without phonons nothing is absorbed between the two.", "The transition across r²SCAN's least direct gap, at Γ, is weak: its Kane energy 2|p|²/m is 0.34 eV, as a mean over polarisations. The first transition at that point whose mean Kane energy is 1 eV or more lies 1.11 eV higher.", "Some polarisation reaches 1 per μm at 3.42 eV, and at 3.68 eV all of them do, a spread of 0.26 eV. The first polarisation lies at 36° from a and the last at 21° from c, 82° apart.", "Up to 10 eV, the mean ε₂, smoothed by 0.1 eV, has peaks of 8.3 at 6.2 eV and 8.0 at 8.9 eV.", "Sunlight (AM1.5G) offers 1.1 mA/cm² above the band gap of 3.19 eV, of which a film 500 nm thick on a mirror, with no reflection at its front, absorbs 0.5 by direct transitions. With only the radiative loss of a perfect absorber with that gap, a film's efficiency would be 1.2%.", "Spin–orbit coupling, which is left out, narrows the least direct gap by 0.07 eV, and may move the onsets by as much."]}, "run_times": {"this_property": ["HSE06 single point with band energies (11 atoms, 36 k-points, bands at 8 k-points): 40 s on 16 vCPUs (Intel Xeon).", "r²SCAN single point with independent-particle optics (11 atoms, 75 k-points, 83 bands, k·p interpolation between the k-points): 70 s on 4 vCPUs (Intel Xeon).", "r²SCAN single point with independent-particle optics (11 atoms, 75 k-points, 1 k-point for the optics, 22 empty bands): 13 s on 4 vCPUs (AMD EPYC).", "Together these used 16 vCPU-minutes."]}}